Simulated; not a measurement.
{"formula": "Mn2HfTe4", "space_group": "C2/m", "property": "relaxed structure and formation energy", "method": {"name": "r²SCAN+rVV10", "program": "dft"}, "notes": ["A learned potential took the relaxation's first steps, and DFT finished it. No distortion of lower symmetry was looked for, except any that an order of spins or orbitals brings, so the crystal may be unstable against one.", "The values with spin–orbit coupling rest on a further run, with no atom moved and the spins started along c. All the others leave it out.", "The hull is built from a list of measured and predicted phases of these elements, in the same method. Most of those were relaxed by a learned potential and then loosely by DFT, which in a few left the potential's cell as it was.", "In our tests the cohesive energies of 22 transition metals missed by 0.4 eV per atom on average, and a compound carries its elements' errors in proportion.", "A label such as Te1 counts that element's sites, in the structure's order.", "Our list of phases has no other structure of this formula, so none was compared.", "r²SCAN+rVV10 can choose the wrong magnetic order, or give one to a crystal that really has none."], "caution": "Some of these results are doubtful; see the notes after them.", "structure": {"cell": {"a": 14.622, "b": 4.045, "c": 7.173, "beta": 117.59}, "sites": [["Mn", "4i", 0.2598, 0, 0.3059], ["Hf", "2a", 0, 0, 0], ["Te", "4i", 0.1124, 0, 0.4475], ["Te", "4i", 0.3654, 0, 0.0301]], "relaxed_in": "r²SCAN+rVV10", "before_relaxation": {"source": "a calculated one from the Alexandria database", "space_group": "C2/m", "cell": {"a": 14.549, "b": 4.029, "c": 7.205, "beta": 119.49}, "sites": [["Mn", "4i", 0.2496, 0, 0.2843], ["Hf", "2a", 0, 0, 0], ["Te", "4i", 0.1174, 0, 0.4589], ["Te", "4i", 0.3663, 0, 0.0359]]}}, "values": {"formation_energy_eV_per_atom": -0.687, "energy_above_hull_meV_per_atom": 57, "cohesive_energy_eV_per_atom": 4.06, "band_gap_eV": 0.12, "gap_is_direct": true, "least_direct_gap_eV": 0.12, "density_g_per_cm3": 7.06, "volume_Å3_per_atom": 26.85, "magnetic_order": "antiferromagnetic", "kind_of_order_is_decided_in_this_method": true, "net_moment_μB_per_formula_unit": 0.0, "formation_energy_with_spin_orbit_eV_per_atom": -0.681, "band_gap_with_spin_orbit_eV": 0.0, "dimensions_of_bonding": 3, "is_polar": false, "nearest_neighbours_Å": {"Mn–Te": 2.77, "Hf–Te": 2.85}, "neighbours": {"Mn": "6 Te at 2.77 to 3.03 Å and 1 Hf at 3.39 Å [MnTe₆ octahedron, angles 77 to 100°]", "Hf": "6 Te (2 at 2.85 and 4 at 2.90 Å) and 2 Mn at 3.39 Å [HfTe₆ octahedron]", "Te1": "3 Mn (2 at 2.77 and 1 at 2.78 Å) and 1 Hf at 2.85 Å", "Te2": "2 Hf at 2.90 Å and 3 Mn (1 at 3.02 and 2 at 3.03 Å)"}, "shortest_distances_of_other_pairs_Å": {"Mn–Mn": 3.56}, "lowest_mixture_of_other_formulas": [{"formula": "MnTe", "space_group": "P4/nmm", "share_of_atoms": 0.571, "formation_energy_eV_per_atom": -0.568, "structure_is_from": "our own calculations"}, {"formula": "HfTe2", "space_group": "P-3m1", "share_of_atoms": 0.429, "formation_energy_eV_per_atom": -0.981, "structure_is_from": "the Materials Project"}], "energy_above_that_mixture_meV_per_atom": 57}, "notes_on_the_results": {"notes": ["Through its 6 Te, Mn shares a face with 1 Hf, edges with 6 Mn, and corners with 6 Hf. Through its 6 Te, Hf shares faces with 2 Mn, edges with 2 Hf, and corners with 12 Mn.", "The formation energy is relative to antiferromagnetic δ-Mn (lower in r²SCAN+rVV10 than its usual form), hcp Hf and trigonal Te.", "The MnTe in the mixture lies 12 meV per atom below its usual form, which is in space group P6_3/mmc (COD 1537607).", "The band gap is direct, at the zone-boundary point k = (0, 0, 0.5). The valence bands are as high at a point near k = (0.05, 0, −0.1), to within 0.01 eV. Here k is in the reciprocal axes of the conventional cell.", "With spin–orbit coupling it has no gap, as the valence and conduction bands touch.", "Calculated moments can open a gap as narrow as this crystal's in one that is really a metal, as r²SCAN's do in TaSe₂, though a real gap may also be wider."], "on_the_method": {"known_error": "On compounds with a large volume per atom in our tests, it missed measured formation enthalpies by 0.06 eV per atom and volumes by 1.7% on average. Its competing phases and elements may have used any of our builds. Put on one zero, their energies agreed within 0.13 meV per atom in nine of ten, but about one magnetic run in fifty ended in another state."}}, "run_times": {"relaxation_and_ground_state": ["The learned potential PET-OMat, first guess at the structure, which DFT may not use (7 atoms): 8 s on 4 vCPUs (AMD EPYC).", "r²SCAN+rVV10 single point (7 atoms, 48 k-points, spin-polarised): 12 s on 4 vCPUs (AMD EPYC).", "r²SCAN+rVV10 single point, 16 runs (spin-polarised): from 9 s (7 atoms, 240 k-points, light settings) to 30 s (14 atoms, 144 k-points, light settings) on 16 vCPUs (AMD EPYC), summing to 4.3 min.", "r²SCAN+rVV10 relaxation, 2 runs (7 atoms, spin-polarised): 20 s (96 k-points, 6 steps) and 25 s (240 k-points, 7 steps) on 16 vCPUs (AMD EPYC).", "r²SCAN+rVV10 single point with band energies, 4 runs (7 atoms, 243 k-points, spin-polarised): from 19 s (bands at 39 k-points) to 29 s (bands at 204 k-points) on 16 vCPUs (AMD EPYC), summing to 89 s.", "r²SCAN+rVV10 single point with band energies (7 atoms, 60 k-points, bands at 12 k-points, spin-polarised): 25 s on 4 vCPUs (AMD EPYC).", "r²SCAN+rVV10+SOC single point with band energies, 2 runs (7 atoms, 60 k-points): 22 s (bands at 12 k-points) and 78 s (with a search for the band edges over many further k-points) on 16 vCPUs (AMD EPYC).", "Together these used 2.2 vCPU-hours."]}}